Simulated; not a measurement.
{"material": "NbPt₂ on ZnO(10-10)", "family": "contacts to zinc oxide and gallium oxide", "design": {"semiconductor": "ZnO", "face": "(10-10)", "contact": "NbPt2"}, "name": "NbPt₂ on ZnO(10-10)", "semiconductor": "ZnO", "semiconductor_face": "(10-10)", "contact": "NbPt2", "contact_structure": "relaxed from COD 1523673", "contact_space_group": "Immm", "spin": "none, so any magnetic order is left out", "terminating_element": null, "segregated_element": null, "method": "Periodic cells of alternating semiconductor and contact, each with two interfaces and its own orientation of the contact, which takes the strain. The learned potential PET-MAD chose each cell's endings and arrangement. Our DFT code then relaxed all but the semiconductor's middle in r²SCAN (PAW, 480 eV). A barrier joins r²SCAN's Fermi level to the bulk's HSE06 band edges through the electrostatic potential in that middle, with spin–orbit coupling in the valence edge. It and the interface energy are means of the cell's two interfaces. The interface energy is against the bulk semiconductor and the strained contact, whose strain energy is the learned potential's, at the chemical potentials given, which are in the middle of any range that is left free, and against the pure element for any added atoms. That with no reservoir has each cell at the potentials that favour it least, of those that the two crystals allow. A relaxation has settled once its forces are under 0.12 eV/Å and the next step promises under 0.03 eV, or once they are under 0.35 eV/Å and two steps have gained under 0.03 eV.", "check_against_measurements": {"summary": "This method failed its comparison with measurements on such contacts. Against published electron barriers of 28 contacts on ZnO and β-Ga₂O₃, it was 0.57 eV off (root mean square), and 0.28 eV too low on average. The difference between two contacts was 0.75 eV off, which is worse than the 0.25 eV of predicting none, as it makes barriers vary with the metal far more than measured ones do. Compounds and interface energies are unchecked. That comparison came before the search was made to favour stoichiometric faces, and a rerun of most of its cases was still worse than predicting none. The calculated gaps of ZnO and β-Ga₂O₃ are only 2.50 and 4.19 eV, against a measured 3.35 (as quoted in Allen's thesis, University of Canterbury, 2008) and 4.88 (as quoted by Mock et al., Physical Review B 96, 245205, 2017), so hole barriers are probably too low. So these values are this method's, and aren't known to be a real contact's.", "properties": {}}, "notes": ["every interface is clean and at 0 K; the search lets the outer 3 to 4 Å of each crystal mix, which for a reactive metal can take up most or all of the contact, as that may be only 11 Å thick", "the search is short and can miss the lowest arrangement, and the barriers have no image lowering or band bending", "the k-mesh is shifted to leave out the zone's centre, so states at a band's very edge aren't sampled; a negative barrier means that the Fermi level lies in the band, and its size is rough", "VASP supplied the band edges' small steps from the k-mesh to the true extrema, and the spin–orbit shift", "in choosing the cells, any more or less O than a stoichiometric face has was priced at whichever end of the semiconductor's range of chemical potentials favours it least"], "caution": "Some of these results are doubtful; see the notes after them.", "electron_barrier_eV": 0.08, "hole_barrier_eV": 2.42, "hse06_band_gap_eV": 2.5, "interface_energy_J_per_m2": 1.3, "interface_energy_with_no_reservoir_J_per_m2": 1.5, "values_are": "means over the cells", "cells_without_a_result": 0, "barrier_standard_error_eV": 0.19, "barrier_standard_error_is": "from the 0.27 eV by which such a contact's cells usually scatter", "chemical_potentials_against_the_elements_eV": {"Zn": -1.64, "O": -1.64, "Nb": -1.16, "Pt": -0.58}, "cells": [{"contact_face": "(011)", "contact_strains_percent": [2.7, -0.1], "area_angstrom2": 67.7, "formula": "Nb22O73Pt41Zn72", "electron_barrier_eV": -0.03, "hole_barrier_eV": 2.53, "interface_energy_J_per_m2": 1.27, "rough_electron_barriers_at_the_semiconductors_upper_and_lower_faces_from_the_field_in_its_middle_eV": [-0.1, 0.04], "k_mesh": [4, 4, 1], "largest_force_eV_per_angstrom": 0.096, "relaxation_settled": true, "thickest_mixed_layer_angstrom": 1.3, "contact_atoms": 63, "contact_atoms_over_3.6_angstrom_from_the_semiconductors": 38, "structure_from_the_learned_potential": {"lattice_angstrom": [[-6.478, 0.0, 0.0], [-3.239, -10.451, 0.0], [-1.968, -2.697, 40.92]], "species": ["Pt", "Pt", "Pt", "Pt", "Pt", "Pt", "Pt", "Pt", "Pt", "Pt", "Zn", "Nb", "Nb", "Nb", "Pt", "Zn", "O", "Zn", "O", "Zn", "O", "O", "O", "Zn", "Zn", "O", "O", "O", "Zn", "Zn", "O", "Zn", "Zn", "O", "O", "O", "Zn", "Zn", "O", "O", "Zn", "O", "Zn", "Zn", "Zn", "O", "O", "O", "O", "O", "Zn", "Zn", "Zn", "Zn", "Zn", "O", "Zn", "O", "Zn", "O", "Zn", "O", "Zn", "O", "Zn", "O", "Zn", "O", "Zn", "O", "Zn", "O", "Zn", "O", "Zn", "O", "Zn", "O", "Zn", "O", "Zn", "O", "Zn", "O", "Zn", "O", "Zn", "O", "Zn", "O", "Zn", "O", "Zn", "O", "Zn", "O", "Zn", "O", "Zn", "O", "Zn", "O", "Zn", "O", "Zn", "O", "Zn", "O", "Zn", "O", "Zn", "O", "Zn", "O", "Zn", "O", "Zn", "O", "Zn", "Zn", "Zn", "Zn", "O", "O", "O", "O", "Zn", "O", "Zn", "O", "Zn", "Zn", "O", "O", "Zn", "Zn", "O", "O", "Zn", "O", "Zn", "O", "Zn", "O", "O", "Zn", "O", "Zn", "Zn", "O", "O", "Zn", "O", "Zn", "O", "Zn", "Zn", "O", "O", "Nb", "Nb", "Nb", "Nb", "Pt", "Pt", "Pt", "Pt", "Pt", "Pt", "Pt", "Pt", "Pt", "Pt", "Nb", "Nb", "Nb", "Nb", "Nb", "Pt", "Pt", "Pt", "Pt", "Pt", "Pt", "Pt", "Pt", "Pt", "Pt", "Nb", "Nb", "Nb", "Nb", "Nb", "Pt", "Pt", "Pt", "Pt", "Pt", "Pt", "Pt", "Pt", "Pt", "Pt", "Nb", "Nb", "Nb", "Nb", "Nb"], "cartesian_positions_angstrom": [[-5.534, -1.896, -15.709], [-8.13, -6.074, -15.665], [-6.206, -8.15, -15.652], [-3.55, -3.997, -15.64], [-4.24, -10.212, -15.603], [-5.565, -5.726, -14.517], [-2.952, -1.467, -14.445], [-8.156, -9.858, -14.426], [-7.473, -3.515, -14.342], [-3.552, -7.735, -14.244], [-5.021, -3.375, -13.502], [-6.777, -1.072, -13.416], [-5.824, -9.422, -13.392], [-2.762, -5.361, -13.314], [-4.552, -1.101, -12.213], [-8.311, -7.902, -12.212], [-4.496, -10.351, -12.183], [-2.332, -2.71, -12.17], [-7.896, -5.726, -12.126], [-4.671, -7.227, -12.079], [-3.883, -4.323, -12.057], [-6.371, -8.312, -12.012], [-1.708, -2.129, -10.392], [-4.716, -5.017, -10.258], [-1.648, -0.154, -10.229], [-8.204, -7.476, -10.205], [-4.852, -1.947, -10.205], [-4.814, -7.002, -10.191], [-8.024, -5.485, -10.152], [-8.136, -10.376, -10.021], [-6.425, -4.616, -9.421], [-6.439, -7.857, -9.428], [-6.527, -2.644, -9.43], [-6.418, -9.847, -9.312], [-3.35, -9.86, -9.289], [-3.081, -4.629, -9.28], [-3.25, -2.659, -9.274], [-3.339, -7.875, -9.225], [-6.5, -2.025, -7.544], [-6.479, -7.23, -7.532], [-6.447, -5.248, -7.493], [-3.238, -1.994, -7.452], [-3.231, -0.017, -7.411], [-3.213, -5.255, -7.401], [-6.506, -0.05, -7.394], [-3.256, -7.224, -7.405], [-4.852, -4.599, -6.554], [-8.109, -9.838, -6.547], [-1.572, -4.618, -6.54], [-4.868, -9.824, -6.508], [-4.886, -2.621, -6.545], [-8.077, -7.85, -6.539], [-1.61, -2.645, -6.529], [-4.897, -7.843, -6.51], [-1.615, -5.23, -4.651], [-8.094, -7.21, -4.684], [-4.86, -5.214, -4.659], [-4.863, -7.193, -4.668], [-8.097, -10.448, -4.652], [-4.862, -1.979, -4.692], [-4.859, -10.458, -4.633], [-1.617, -1.984, -4.685], [-3.239, -7.831, -3.74], [-3.239, -9.811, -3.74], [-6.478, -7.831, -3.74], [-6.478, -9.811, -3.74], [-6.478, -2.605, -3.74], [-6.478, -4.585, -3.74], [-3.239, -2.605, -3.74], [-3.239, -4.585, -3.74], [-6.478, -5.218, -1.87], [-6.478, -7.198, -1.87], [-3.239, -5.218, -1.87], [-3.239, -7.198, -1.87], [-6.478, -10.444, -1.87], [-3.239, -1.973, -1.87], [-3.239, -10.444, -1.87], [-6.478, -1.973, -1.87], [-8.097, -7.831, -0.935], [-8.097, -9.811, -0.935], [-4.858, -7.831, -0.935], [-4.858, -9.811, -0.935], [-4.858, -2.605, -0.935], [-4.858, -4.585, -0.935], [-1.619, -2.605, -0.935], [-1.619, -4.585, -0.935], [-4.858, -5.218, 0.935], [-4.858, -7.198, 0.935], [-1.619, -5.218, 0.935], [-8.097, -7.198, 0.935], [-4.858, -10.444, 0.935], [-1.619, -1.973, 0.935], [-8.097, -10.444, 0.935], [-4.858, -1.973, 0.935], [-6.478, -7.831, 1.87], [-6.478, -9.811, 1.87], [-3.239, -7.831, 1.87], [-3.239, -9.811, 1.87], [-3.239, -2.605, 1.87], [-3.239, -4.585, 1.87], [-6.478, -2.605, 1.87], [-6.478, -4.585, 1.87], [-3.239, -5.218, 3.74], [-3.239, -7.198, 3.74], [-6.478, -5.218, 3.74], [-6.478, -7.198, 3.74], [-3.239, -10.444, 3.74], [-6.478, -1.973, 3.74], [-6.478, -10.444, 3.74], [-3.239, -1.973, 3.74], [-4.86, -7.832, 4.654], [-4.861, -9.814, 4.682], [-8.094, -7.844, 4.632], [-8.092, -9.821, 4.681], [-1.623, -2.6, 4.66], [-1.623, -4.579, 4.673], [-4.856, -2.614, 4.652], [-4.856, -4.595, 4.69], [-1.652, -5.232, 6.511], [-4.82, -0.02, 6.528], [-1.631, -0.01, 6.529], [-4.848, -5.236, 6.542], [-8.06, -7.208, 6.506], [-4.859, -1.998, 6.543], [-4.856, -7.219, 6.549], [-1.651, -1.992, 6.559], [-3.2, -7.865, 7.372], [-3.222, -9.84, 7.426], [-6.49, -2.632, 7.415], [-6.499, -4.61, 7.443], [-6.479, -7.878, 7.438], [-3.262, -2.622, 7.49], [-3.238, -4.602, 7.521], [-6.466, -9.857, 7.538], [-6.443, -0.07, 9.244], [-6.583, -5.266, 9.251], [-3.104, -7.207, 9.239], [-6.494, -2.04, 9.32], [-3.218, -5.247, 9.379], [-6.492, -7.243, 9.361], [-3.174, -0.024, 9.424], [-3.348, -2.026, 9.419], [-4.767, -7.865, 9.981], [-4.734, -9.791, 10.212], [-4.936, -4.754, 10.231], [-1.661, -2.539, 10.228], [-8.115, -9.923, 10.259], [-4.95, -2.786, 10.247], [-8.094, -7.934, 10.265], [-1.609, -4.533, 10.341], [-4.325, -7.28, 11.856], [-5.454, -5.661, 11.92], [-1.616, -1.567, 11.971], [-4.968, -0.003, 12.116], [-8.15, -7.336, 12.195], [-4.462, -9.788, 12.21], [-7.873, -4.71, 12.264], [-5.493, -2.713, 12.265], [-6.395, -9.53, 12.375], [-3.219, -6.576, 13.275], [-6.965, -1.855, 13.377], [-7.068, -8.317, 13.592], [-4.562, -3.861, 13.633], [-9.304, -9.992, 14.334], [-6.529, -5.748, 14.394], [-2.106, -3.747, 14.478], [-3.973, -1.547, 14.731], [-4.762, -7.97, 14.77], [-8.591, -7.498, 15.717], [-6.002, -3.301, 15.739], [-4.013, -5.428, 15.774], [-1.443, -1.211, 15.786], [-6.693, -9.588, 15.89], [-6.077, -7.104, 16.97], [-5.39, -0.87, 16.982], [-7.945, -5.05, 16.925], [-4.075, -9.288, 17.004], [-3.411, -2.987, 16.967], [-8.039, -8.871, 18.196], [-0.888, -2.605, 18.169], [-3.487, -6.791, 18.173], [-2.832, -0.541, 18.218], [-5.419, -4.687, 18.155], [-0.224, -0.127, 19.361], [-2.805, -4.303, 19.327], [-5.415, -8.479, 19.332], [-4.758, -2.219, 19.339], [-7.351, -6.379, 19.327], [-4.802, -6.04, 20.518], [-7.395, -10.223, 20.534], [-6.74, -3.947, 20.524], [-2.868, -8.124, 20.53], [-2.216, -1.874, 20.559], [-6.794, -7.778, 21.736], [-6.148, -1.511, 21.743], [-2.26, -5.69, 21.736], [-4.864, -9.867, 21.744], [-4.196, -3.6, 21.739], [-8.71, -9.47, 22.863], [-1.585, -3.206, 22.889], [-4.182, -7.384, 22.876], [-3.539, -1.113, 22.9], [-6.109, -5.296, 22.866], [-3.599, -4.953, 24.109], [-6.178, -9.135, 24.136], [-5.523, -2.847, 24.084], [-8.118, -7.032, 24.113], [-1.007, -0.749, 24.117]]}, "structure_relaxed_in_r2scan": {"lattice_angstrom": [[-6.478, 0.0, 0.0], [-3.239, -10.451, 0.0], [-1.954, -2.677, 40.914]], "species": ["Pt", "Pt", "Pt", "Pt", "Pt", "Pt", "Pt", "Pt", "Pt", "Pt", "Zn", "Nb", "Nb", "Nb", "Pt", "Zn", "O", "Zn", "O", "Zn", "O", "O", "O", "Zn", "Zn", "O", "O", "O", "Zn", "Zn", "O", "Zn", "Zn", "O", "O", "O", "Zn", "Zn", "O", "O", "Zn", "O", "Zn", "Zn", "Zn", "O", "O", "O", "O", "O", "Zn", "Zn", "Zn", "Zn", "Zn", "O", "Zn", "O", "Zn", "O", "Zn", "O", "Zn", "O", "Zn", "O", "Zn", "O", "Zn", "O", "Zn", "O", "Zn", "O", "Zn", "O", "Zn", "O", "Zn", "O", "Zn", "O", "Zn", "O", "Zn", "O", "Zn", "O", "Zn", "O", "Zn", "O", "Zn", "O", "Zn", "O", "Zn", "O", "Zn", "O", "Zn", "O", "Zn", "O", "Zn", "O", "Zn", "O", "Zn", "O", "Zn", "O", "Zn", "O", "Zn", "O", "Zn", "O", "Zn", "Zn", "Zn", "Zn", "O", "O", "O", "O", "Zn", "O", "Zn", "O", "Zn", "Zn", "O", "O", "Zn", "Zn", "O", "O", "Zn", "O", "Zn", "O", "Zn", "O", "O", "Zn", "O", "Zn", "Zn", "O", "O", "Zn", "O", "Zn", "O", "Zn", "Zn", "O", "O", "Nb", "Nb", "Nb", "Nb", "Pt", "Pt", "Pt", "Pt", "Pt", "Pt", "Pt", "Pt", "Pt", "Pt", "Nb", "Nb", "Nb", "Nb", "Nb", "Pt", "Pt", "Pt", "Pt", "Pt", "Pt", "Pt", "Pt", "Pt", "Pt", "Nb", "Nb", "Nb", "Nb", "Nb", "Pt", "Pt", "Pt", "Pt", "Pt", "Pt", "Pt", "Pt", "Pt", "Pt", "Nb", "Nb", "Nb", "Nb", "Nb"], "cartesian_positions_angstrom": [[-5.539, -1.888, -15.702], [-8.121, -6.067, -15.645], [-6.214, -8.168, -15.625], [-3.529, -3.998, -15.639], [-4.258, -10.202, -15.587], [-5.559, -5.722, -14.525], [-2.928, -1.474, -14.459], [-8.188, -9.838, -14.427], [-7.484, -3.509, -14.354], [-3.542, -7.697, -14.251], [-5.011, -3.356, -13.56], [-6.785, -1.044, -13.408], [-5.858, -9.445, -13.39], [-2.757, -5.343, -13.305], [-4.508, -1.049, -12.229], [-8.291, -7.902, -12.24], [-4.511, -10.376, -12.153], [-2.363, -2.692, -12.168], [-7.877, -5.728, -12.122], [-4.678, -7.235, -12.096], [-3.881, -4.325, -12.037], [-6.34, -8.317, -11.968], [-1.71, -2.123, -10.376], [-4.709, -4.996, -10.284], [-1.668, -0.144, -10.236], [-8.201, -7.468, -10.189], [-4.847, -1.915, -10.194], [-4.804, -6.977, -10.196], [-8.025, -5.473, -10.173], [-8.146, -10.335, -10.067], [-6.418, -4.604, -9.421], [-6.427, -7.852, -9.462], [-6.521, -2.628, -9.457], [-6.428, -9.837, -9.296], [-3.358, -9.849, -9.286], [-3.076, -4.613, -9.271], [-3.259, -2.642, -9.283], [-3.341, -7.86, -9.234], [-6.5, -2.019, -7.537], [-6.475, -7.223, -7.529], [-6.443, -5.242, -7.519], [-3.238, -1.989, -7.438], [-3.231, -0.012, -7.425], [-3.211, -5.25, -7.418], [-6.509, -0.045, -7.416], [-3.256, -7.219, -7.392], [-4.851, -4.595, -6.55], [-8.111, -9.833, -6.544], [-1.567, -4.617, -6.537], [-4.867, -9.822, -6.501], [-4.887, -2.616, -6.555], [-8.072, -7.845, -6.554], [-1.608, -2.644, -6.54], [-4.898, -7.84, -6.518], [-1.614, -5.232, -4.664], [-8.093, -7.212, -4.677], [-4.861, -5.215, -4.673], [-4.864, -7.193, -4.659], [-8.097, -10.448, -4.665], [-4.863, -1.979, -4.683], [-4.859, -10.46, -4.644], [-1.617, -1.986, -4.677], [-3.239, -7.831, -3.74], [-3.239, -9.811, -3.74], [-6.478, -7.831, -3.74], [-6.478, -9.811, -3.74], [-6.478, -2.605, -3.74], [-6.478, -4.585, -3.74], [-3.239, -2.605, -3.74], [-3.239, -4.585, -3.74], [-6.478, -5.218, -1.87], [-6.478, -7.198, -1.87], [-3.239, -5.218, -1.87], [-3.239, -7.198, -1.87], [-6.478, -10.444, -1.87], [-3.239, -1.973, -1.87], [-3.239, -10.444, -1.87], [-6.478, -1.973, -1.87], [-8.097, -7.831, -0.935], [-8.097, -9.811, -0.935], [-4.858, -7.831, -0.935], [-4.858, -9.811, -0.935], [-4.858, -2.605, -0.935], [-4.858, -4.585, -0.935], [-1.619, -2.605, -0.935], [-1.619, -4.585, -0.935], [-4.858, -5.218, 0.935], [-4.858, -7.198, 0.935], [-1.619, -5.218, 0.935], [-8.097, -7.198, 0.935], [-4.858, -10.444, 0.935], [-1.619, -1.973, 0.935], [-8.097, -10.444, 0.935], [-4.858, -1.973, 0.935], [-6.478, -7.831, 1.87], [-6.478, -9.811, 1.87], [-3.239, -7.831, 1.87], [-3.239, -9.811, 1.87], [-3.239, -2.605, 1.87], [-3.239, -4.585, 1.87], [-6.478, -2.605, 1.87], [-6.478, -4.585, 1.87], [-3.239, -5.218, 3.74], [-3.239, -7.198, 3.74], [-6.478, -5.218, 3.74], [-6.478, -7.198, 3.74], [-3.239, -10.444, 3.74], [-6.478, -1.973, 3.74], [-6.478, -10.444, 3.74], [-3.239, -1.973, 3.74], [-4.861, -7.833, 4.666], [-4.861, -9.814, 4.674], [-8.093, -7.848, 4.642], [-8.092, -9.824, 4.673], [-1.623, -2.603, 4.67], [-1.623, -4.582, 4.664], [-4.856, -2.618, 4.662], [-4.856, -4.599, 4.685], [-1.653, -5.236, 6.517], [-4.824, -0.023, 6.535], [-1.636, -0.009, 6.536], [-4.846, -5.238, 6.556], [-8.062, -7.212, 6.501], [-4.861, -2.001, 6.538], [-4.858, -7.221, 6.547], [-1.655, -1.991, 6.553], [-3.2, -7.869, 7.39], [-3.226, -9.842, 7.412], [-6.493, -2.641, 7.423], [-6.501, -4.617, 7.436], [-6.483, -7.877, 7.46], [-3.264, -2.622, 7.506], [-3.235, -4.602, 7.515], [-6.471, -9.856, 7.528], [-6.464, -0.076, 9.25], [-6.583, -5.265, 9.268], [-3.108, -7.206, 9.231], [-6.5, -2.046, 9.303], [-3.213, -5.249, 9.402], [-6.492, -7.246, 9.355], [-3.191, -0.015, 9.445], [-3.348, -2.019, 9.412], [-4.765, -7.864, 10.031], [-4.75, -9.796, 10.205], [-4.931, -4.754, 10.212], [-1.667, -2.548, 10.248], [-8.141, -9.917, 10.248], [-4.955, -2.784, 10.254], [-8.101, -7.925, 10.288], [-1.607, -4.534, 10.356], [-4.312, -7.278, 11.865], [-5.425, -5.675, 11.931], [-1.541, -1.598, 11.959], [-5.012, 0.063, 12.129], [-8.146, -7.292, 12.174], [-4.513, -9.832, 12.248], [-7.79, -4.743, 12.293], [-5.397, -2.669, 12.23], [-6.454, -9.523, 12.33], [-3.183, -6.55, 13.298], [-6.916, -1.868, 13.41], [-7.052, -8.285, 13.603], [-4.582, -3.841, 13.635], [-9.355, -10.001, 14.344], [-6.561, -5.744, 14.405], [-2.138, -3.731, 14.477], [-4.011, -1.544, 14.768], [-4.747, -7.962, 14.744], [-8.589, -7.501, 15.709], [-6.033, -3.31, 15.74], [-4.015, -5.442, 15.75], [-1.447, -1.222, 15.774], [-6.701, -9.578, 15.852], [-6.062, -7.118, 16.999], [-5.422, -0.857, 17.0], [-7.947, -5.067, 16.94], [-4.115, -9.263, 17.025], [-3.434, -3.0, 16.983], [-8.048, -8.863, 18.186], [-0.899, -2.603, 18.168], [-3.487, -6.786, 18.167], [-2.842, -0.54, 18.187], [-5.428, -4.686, 18.153], [-0.231, -0.13, 19.36], [-2.812, -4.299, 19.335], [-5.427, -8.488, 19.346], [-4.774, -2.218, 19.333], [-7.361, -6.378, 19.332], [-4.796, -6.037, 20.533], [-7.4, -10.211, 20.534], [-6.751, -3.944, 20.525], [-2.86, -8.119, 20.532], [-2.221, -1.857, 20.55], [-6.785, -7.763, 21.737], [-6.137, -1.49, 21.734], [-2.242, -5.681, 21.735], [-4.855, -9.844, 21.742], [-4.193, -3.591, 21.723], [-8.698, -9.464, 22.89], [-1.589, -3.189, 22.887], [-4.166, -7.373, 22.884], [-3.519, -1.112, 22.893], [-6.096, -5.287, 22.885], [-3.58, -4.925, 24.088], [-6.166, -9.118, 24.121], [-5.525, -2.826, 24.062], [-8.098, -7.017, 24.112], [-0.996, -0.733, 24.09]]}}, {"contact_face": "(011)", "contact_strains_percent": [-0.9, -2.9], "area_angstrom2": 50.8, "formula": "Nb16O55Pt32Zn55", "electron_barrier_eV": 0.19, "hole_barrier_eV": 2.31, "interface_energy_J_per_m2": 1.33, "rough_electron_barriers_at_the_semiconductors_upper_and_lower_faces_from_the_field_in_its_middle_eV": [0.06, 0.32], "k_mesh": [4, 4, 1], "largest_force_eV_per_angstrom": 0.171, "relaxation_settled": true, "thickest_mixed_layer_angstrom": 0.1, "contact_atoms": 48, "contact_atoms_over_3.6_angstrom_from_the_semiconductors": 31, "structure_from_the_learned_potential": {"lattice_angstrom": [[3.239, 5.226, 0.0], [-6.478, 5.226, 0.0], [-0.518, -0.979, 41.281]], "species": ["Pt", "Pt", "Pt", "Pt", "Pt", "Pt", "Pt", "Pt", "Nb", "Zn", "Nb", "Zn", "O", "O", "Zn", "O", "Zn", "O", "O", "Zn", "O", "Zn", "Zn", "O", "O", "Zn", "Zn", "O", "O", "Zn", "O", "Zn", "O", "Zn", "O", "O", "O", "Zn", "Zn", "Zn", "Zn", "O", "Zn", "O", "Zn", "O", "Zn", "O", "Zn", "O", "Zn", "O", "Zn", "O", "Zn", "O", "Zn", "O", "Zn", "O", "Zn", "O", "Zn", "O", "Zn", "O", "Zn", "O", "Zn", "O", "Zn", "O", "Zn", "O", "Zn", "O", "Zn", "O", "Zn", "O", "Zn", "O", "Zn", "O", "Zn", "O", "Zn", "O", "Zn", "Zn", "Zn", "O", "O", "O", "Zn", "Zn", "O", "Zn", "O", "O", "Zn", "O", "O", "Zn", "O", "Zn", "Zn", "Zn", "Zn", "O", "O", "O", "O", "O", "Zn", "Zn", "Zn", "Zn", "O", "O", "Nb", "Nb", "Pt", "Pt", "Pt", "Pt", "Pt", "Pt", "Pt", "Pt", "Nb", "Nb", "Nb", "Nb", "Pt", "Pt", "Pt", "Pt", "Pt", "Pt", "Pt", "Pt", "Nb", "Nb", "Nb", "Nb", "Pt", "Pt", "Pt", "Pt", "Pt", "Pt", "Pt", "Pt", "Nb", "Nb", "Nb", "Nb"], "cartesian_positions_angstrom": [[0.034, 4.25, -15.772], [-4.844, 4.237, -15.746], [0.78, 1.678, -15.734], [-0.791, 6.857, -15.705], [-3.258, 6.151, -14.569], [-2.454, 3.567, -14.411], [-3.953, 8.768, -14.353], [1.618, 6.225, -14.317], [-5.749, 5.531, -13.55], [-1.704, 7.915, -13.303], [-0.597, 5.145, -13.303], [-1.543, 2.496, -12.2], [0.096, 3.866, -12.21], [-1.428, 6.29, -12.076], [-4.615, 8.084, -12.042], [-5.282, 6.14, -11.861], [-1.636, 5.19, -10.332], [-1.669, 3.167, -10.356], [-1.636, 8.532, -10.278], [-4.884, 5.195, -10.164], [1.698, 3.2, -10.134], [1.609, 5.076, -9.845], [-0.077, 7.831, -9.422], [-3.206, 5.818, -9.363], [-0.054, 5.825, -9.345], [-0.04, 2.61, -9.36], [-3.1, 7.786, -9.303], [-0.024, 0.651, -9.244], [-3.235, 3.205, -7.516], [-3.237, 5.184, -7.473], [-0.007, 3.247, -7.496], [-0.036, 5.224, -7.417], [-3.231, 8.457, -7.444], [-3.222, 10.424, -7.366], [1.602, 5.848, -6.533], [-4.832, 5.853, -6.53], [-1.644, 5.851, -6.529], [-1.626, 2.607, -6.549], [-4.865, 7.834, -6.543], [-1.602, 7.832, -6.528], [-1.622, 5.223, -4.65], [-1.619, 3.243, -4.687], [-4.854, 5.229, -4.649], [-1.616, 8.476, -4.674], [1.617, 5.225, -4.649], [1.617, 3.247, -4.681], [-3.239, 2.62, -3.74], [0.0, 5.866, -3.74], [-3.239, 7.846, -3.74], [-3.239, 5.866, -3.74], [0.0, 2.62, -3.74], [0.0, 0.64, -3.74], [0.0, 5.233, -1.87], [0.0, 3.253, -1.87], [-3.239, 5.233, -1.87], [-3.239, 3.253, -1.87], [0.0, 0.008, -1.87], [-3.239, 8.479, -1.87], [-1.619, 2.62, -0.935], [1.619, 5.866, -0.935], [-1.619, 7.846, -0.935], [-1.619, 5.866, -0.935], [1.619, 2.62, -0.935], [-4.858, 5.866, -0.935], [1.619, 5.233, 0.935], [1.619, 3.253, 0.935], [-1.619, 5.233, 0.935], [-1.619, 3.253, 0.935], [-4.858, 5.233, 0.935], [-1.619, 8.479, 0.935], [0.0, 2.62, 1.87], [0.0, 0.64, 1.87], [-3.239, 2.62, 1.87], [0.0, 5.866, 1.87], [-3.239, 7.846, 1.87], [-3.239, 5.866, 1.87], [0.0, 0.008, 3.74], [-3.239, 8.479, 3.74], [0.0, 5.233, 3.74], [0.0, 3.253, 3.74], [-3.239, 5.233, 3.74], [-3.239, 3.253, 3.74], [1.621, 2.62, 4.658], [-4.858, 5.866, 4.672], [-1.619, 2.616, 4.647], [1.616, 5.861, 4.677], [-1.62, 7.839, 4.653], [-1.618, 5.86, 4.688], [-4.852, 5.225, 6.525], [1.599, 5.223, 6.533], [-1.616, 5.228, 6.554], [-1.616, 3.248, 6.518], [-1.62, 8.469, 6.534], [1.634, 3.242, 6.542], [0.007, 7.82, 7.412], [-0.0, 2.612, 7.42], [-0.005, 0.63, 7.446], [-3.225, 7.828, 7.454], [-3.246, 5.854, 7.488], [0.002, 5.843, 7.52], [-3.271, 10.419, 9.277], [-3.204, 3.246, 9.278], [-0.001, 3.256, 9.297], [-3.262, 5.227, 9.349], [-3.213, 8.437, 9.37], [0.02, 5.24, 9.414], [-4.863, 7.771, 10.155], [-1.629, 2.598, 10.187], [-1.557, 7.85, 10.234], [-4.929, 5.81, 10.262], [-1.65, 5.889, 10.274], [1.684, 5.864, 10.304], [1.292, 3.464, 11.949], [-4.176, 3.463, 11.98], [-5.12, 5.188, 12.157], [-1.808, 5.44, 12.18], [1.953, 5.455, 12.291], [-0.614, 3.251, 12.406], [-3.516, 6.462, 12.511], [0.112, 6.206, 12.548], [-3.136, 2.652, 13.337], [-4.464, 7.747, 13.496], [-3.008, 9.667, 14.415], [-0.488, 1.784, 14.472], [-1.387, 4.412, 14.604], [-2.143, 7.03, 14.721], [-3.782, 3.726, 15.803], [1.101, 3.724, 15.807], [0.343, 6.327, 15.812], [-4.588, 6.308, 15.844], [-2.154, 5.594, 17.054], [-2.957, 8.252, 17.001], [2.713, 5.612, 17.011], [-1.322, 2.979, 16.968], [-4.595, 4.899, 18.278], [1.077, 2.297, 18.262], [0.256, 4.903, 18.264], [-0.543, 7.521, 18.256], [-3.75, 9.427, 19.455], [-1.319, 1.584, 19.448], [-2.13, 4.191, 19.458], [-2.94, 6.815, 19.455], [-0.521, 6.102, 20.673], [-1.33, 8.713, 20.686], [-5.38, 6.104, 20.68], [0.288, 3.493, 20.671], [-2.965, 5.395, 21.914], [-3.773, 8.014, 21.91], [1.893, 5.395, 21.919], [-2.153, 2.778, 21.913], [-5.361, 4.685, 23.113], [0.32, 2.079, 23.078], [-0.499, 4.692, 23.093], [-1.306, 7.299, 23.096], [1.094, 6.59, 24.362], [-2.926, 3.978, 24.354], [-3.755, 6.604, 24.338], [1.905, 3.982, 24.359]]}, "structure_relaxed_in_r2scan": {"lattice_angstrom": [[3.239, 5.226, 0.0], [-6.478, 5.226, 0.0], [-0.481, -0.907, 41.277]], "species": ["Pt", "Pt", "Pt", "Pt", "Pt", "Pt", "Pt", "Pt", "Nb", "Zn", "Nb", "Zn", "O", "O", "Zn", "O", "Zn", "O", "O", "Zn", "O", "Zn", "Zn", "O", "O", "Zn", "Zn", "O", "O", "Zn", "O", "Zn", "O", "Zn", "O", "O", "O", "Zn", "Zn", "Zn", "Zn", "O", "Zn", "O", "Zn", "O", "Zn", "O", "Zn", "O", "Zn", "O", "Zn", "O", "Zn", "O", "Zn", "O", "Zn", "O", "Zn", "O", "Zn", "O", "Zn", "O", "Zn", "O", "Zn", "O", "Zn", "O", "Zn", "O", "Zn", "O", "Zn", "O", "Zn", "O", "Zn", "O", "Zn", "O", "Zn", "O", "Zn", "O", "Zn", "Zn", "Zn", "O", "O", "O", "Zn", "Zn", "O", "Zn", "O", "O", "Zn", "O", "O", "Zn", "O", "Zn", "Zn", "Zn", "Zn", "O", "O", "O", "O", "O", "Zn", "Zn", "Zn", "Zn", "O", "O", "Nb", "Nb", "Pt", "Pt", "Pt", "Pt", "Pt", "Pt", "Pt", "Pt", "Nb", "Nb", "Nb", "Nb", "Pt", "Pt", "Pt", "Pt", "Pt", "Pt", "Pt", "Pt", "Nb", "Nb", "Nb", "Nb", "Pt", "Pt", "Pt", "Pt", "Pt", "Pt", "Pt", "Pt", "Nb", "Nb", "Nb", "Nb"], "cartesian_positions_angstrom": [[0.086, 4.233, -15.752], [-4.803, 4.223, -15.729], [0.784, 1.65, -15.697], [-0.744, 6.839, -15.707], [-3.222, 6.151, -14.575], [-2.437, 3.567, -14.412], [-3.94, 8.767, -14.388], [1.61, 6.189, -14.236], [-5.708, 5.511, -13.518], [-1.652, 7.928, -13.396], [-0.586, 5.119, -13.288], [-1.582, 2.475, -12.193], [0.052, 3.795, -12.206], [-1.427, 6.276, -12.078], [-4.579, 8.155, -12.069], [-5.166, 6.172, -11.868], [-1.66, 5.224, -10.344], [-1.7, 3.194, -10.347], [-1.639, 8.567, -10.204], [-4.88, 5.228, -10.17], [1.7, 3.275, -10.144], [1.618, 5.184, -10.036], [-0.081, 7.844, -9.397], [-3.208, 5.858, -9.337], [-0.047, 5.836, -9.358], [-0.031, 2.676, -9.392], [-3.136, 7.827, -9.298], [-0.04, 0.708, -9.274], [-3.235, 3.225, -7.476], [-3.237, 5.2, -7.478], [-0.012, 3.265, -7.489], [-0.027, 5.242, -7.454], [-3.238, 8.484, -7.416], [-3.236, 10.453, -7.424], [1.601, 5.862, -6.531], [-4.847, 5.867, -6.536], [-1.636, 5.864, -6.528], [-1.619, 2.617, -6.55], [-4.874, 7.849, -6.551], [-1.611, 7.845, -6.529], [-1.621, 5.226, -4.667], [-1.618, 3.248, -4.671], [-4.856, 5.234, -4.671], [-1.617, 8.482, -4.657], [1.618, 5.227, -4.667], [1.616, 3.248, -4.668], [-3.239, 2.62, -3.74], [0.0, 5.866, -3.74], [-3.239, 7.846, -3.74], [-3.239, 5.866, -3.74], [0.0, 2.62, -3.74], [0.0, 0.64, -3.74], [0.0, 5.233, -1.87], [0.0, 3.253, -1.87], [-3.239, 5.233, -1.87], [-3.239, 3.253, -1.87], [0.0, 0.008, -1.87], [-3.239, 8.479, -1.87], [-1.619, 2.62, -0.935], [1.619, 5.866, -0.935], [-1.619, 7.846, -0.935], [-1.619, 5.866, -0.935], [1.619, 2.62, -0.935], [-4.858, 5.866, -0.935], [1.619, 5.233, 0.935], [1.619, 3.253, 0.935], [-1.619, 5.233, 0.935], [-1.619, 3.253, 0.935], [-4.858, 5.233, 0.935], [-1.619, 8.479, 0.935], [0.0, 2.62, 1.87], [0.0, 0.64, 1.87], [-3.239, 2.62, 1.87], [0.0, 5.866, 1.87], [-3.239, 7.846, 1.87], [-3.239, 5.866, 1.87], [0.0, 0.008, 3.74], [-3.239, 8.479, 3.74], [0.0, 5.233, 3.74], [0.0, 3.253, 3.74], [-3.239, 5.233, 3.74], [-3.239, 3.253, 3.74], [1.621, 2.616, 4.668], [-4.858, 5.862, 4.666], [-1.619, 2.612, 4.656], [1.615, 5.857, 4.671], [-1.621, 7.835, 4.664], [-1.618, 5.856, 4.684], [-4.856, 5.214, 6.53], [1.59, 5.213, 6.538], [-1.618, 5.218, 6.563], [-1.623, 3.239, 6.516], [-1.626, 8.459, 6.535], [1.626, 3.233, 6.542], [0.003, 7.808, 7.432], [-0.009, 2.6, 7.44], [-0.012, 0.618, 7.43], [-3.234, 7.814, 7.47], [-3.25, 5.841, 7.477], [-0.004, 5.832, 7.518], [-3.292, 10.396, 9.276], [-3.211, 3.235, 9.28], [-0.013, 3.243, 9.298], [-3.276, 5.217, 9.363], [-3.231, 8.413, 9.368], [0.006, 5.223, 9.441], [-4.88, 7.744, 10.192], [-1.636, 2.588, 10.216], [-1.57, 7.836, 10.254], [-4.952, 5.783, 10.236], [-1.665, 5.874, 10.278], [1.673, 5.856, 10.288], [1.274, 3.465, 11.944], [-4.188, 3.418, 11.988], [-5.148, 5.136, 12.164], [-1.848, 5.455, 12.211], [1.976, 5.447, 12.304], [-0.607, 3.274, 12.423], [-3.586, 6.439, 12.448], [0.108, 6.167, 12.518], [-3.115, 2.605, 13.339], [-4.44, 7.742, 13.503], [-3.038, 9.679, 14.417], [-0.488, 1.815, 14.462], [-1.392, 4.444, 14.59], [-2.126, 7.051, 14.721], [-3.783, 3.773, 15.767], [1.054, 3.746, 15.805], [0.343, 6.339, 15.802], [-4.608, 6.328, 15.813], [-2.156, 5.62, 17.049], [-2.967, 8.283, 16.991], [2.709, 5.648, 17.033], [-1.334, 3.013, 16.955], [-4.572, 4.918, 18.25], [1.103, 2.319, 18.252], [0.267, 4.918, 18.261], [-0.528, 7.54, 18.23], [-3.739, 9.454, 19.458], [-1.31, 1.61, 19.45], [-2.124, 4.214, 19.461], [-2.926, 6.84, 19.459], [-0.482, 6.141, 20.675], [-1.298, 8.747, 20.689], [-5.345, 6.137, 20.674], [0.322, 3.526, 20.685], [-2.911, 5.435, 21.909], [-3.723, 8.05, 21.906], [1.954, 5.442, 21.908], [-2.097, 2.826, 21.916], [-5.311, 4.734, 23.122], [0.36, 2.124, 23.106], [-0.452, 4.728, 23.104], [-1.255, 7.342, 23.106], [1.156, 6.634, 24.362], [-2.868, 4.034, 24.358], [-3.706, 6.663, 24.342], [1.977, 4.031, 24.345]]}}], "notes_on_the_results": {"notes": ["at electron barriers under 0.37 eV the Fermi level is inside r²SCAN's own conduction band, whose electrons may hold the barrier up", "the search could add or remove atoms at the chemical potentials given, as if from a reservoir, and the interface energy includes what that gained; had the two crystals been their only source, with pure elements left over, the same cells would give 1.50 J/m², or less if those elements reacted in turn"]}, "run_times": ["structure search with the learned potential PET-MAD, 3 runs (126 to 208 atoms): 832 to 1,223 s each on 16 vCPUs (AMD EPYC).", "r²SCAN relaxation in our DFT code, 2 runs (158 to 208 atoms): 321 to 359 s each on 16 vCPUs (AMD EPYC).", "r²SCAN single point in our DFT code (208 atoms): 1,193 s on 60 vCPUs (Intel Xeon).", "r²SCAN single point in our DFT code (158 atoms): 188 s on 16 vCPUs (AMD EPYC)."]}